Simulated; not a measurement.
{"formula": "Ba2SrCaTe4", "space_group": "P2/m", "property": "refractive index and optical absorption", "method": {"name": "r²SCAN+rVV10 by independent particles, moved to HSE06's gap, without excitons, local fields, phonons or spin–orbit coupling", "program": "dft", "known_error": "In our tests on 54 crystals with direct gaps over 1.2 eV, it missed the refractive index measured below the gap by 3% on average, while Abbe numbers were about a quarter too high, and absorption near the edge was often only half the measured."}, "notes": ["If p, d or f levels of Te form a band edge, spin–orbit coupling mixes them, which can brighten a weak or forbidden transition, though not one that parity forbids.", "The onsets share the error of HSE06's gap. In our tests on 150 semiconductors to which it gave 1 to 4 eV, HSE06 missed the measured gap by 0.3 eV on average, and was up to about 1 eV too narrow in ionic ones.", "The remaining notes are on the crystal's structure and ground state.", "The gap in r²SCAN+rVV10 is typically 20 to 30% too narrow, by our tests.", "With spin–orbit coupling a gap in r²SCAN+rVV10 is usually too narrow, so it needn't be nearer the real one than the gap without."], "caution": "Some of these results are doubtful; see the notes after them.", "structure": {"cell": {"a": 8.278, "b": 4.78, "c": 8.295, "beta": 109.43}, "sites": [["Ba", "1a", 0, 0, 0], ["Ba", "1e", 0.5, 0.5, 0], ["Sr", "1f", 0, 0.5, 0.5], ["Ca", "1g", 0.5, 0, 0.5], ["Te", "2m", 0.2498, 0, 0.7326], ["Te", "2n", 0.2625, 0.5, 0.2711]], "relaxed_in": "r²SCAN+rVV10", "starting_structure": "a calculated one from the Alexandria database"}, "values": {"refractive_index_at_long_wavelengths": 2.37, "electronic_permittivity": 5.61, "refractive_index_at_589_nm": 2.57, "refractive_index_at_589_nm_by_polarisation": {"along b": 2.56, "along a": 2.56, "perpendicular to the ab plane": 2.58}, "birefringence_at_long_wavelengths": 0.01, "birefringence_at_589_nm": 0.02, "abbe_number": null, "onset_of_direct_absorption_at_1_per_μm_eV": 2.85, "onset_above_band_gap_eV": 0.62, "onset_of_direct_absorption_at_10_per_μm_eV": 3.02, "direct_absorption_at_589_nm_per_μm": 0, "efficiency_of_an_ideal_solar_cell_0.5_μm_thick_by_direct_absorption_percent": 5.1}, "ground_state": {"method": "r²SCAN+rVV10", "program": "dft", "energy_above_hull_meV_per_atom": 21, "magnetic_order": "none"}, "notes_on_the_results": {"notes": ["Every transition is moved up by 0.38 eV, which makes the least direct gap 2.24 eV, as in HSE06. That is also its band gap, to within 0.02 eV.", "The transition across r²SCAN+rVV10's least direct gap, at Γ, is forbidden or nearly so: its Kane energy 2|p|²/m is under 0.01 eV. The first transition at that point whose mean Kane energy is 1 eV or more lies 0.63 eV higher.", "Direct absorption that is under 1 per μm, but can still matter in a thick piece, begins at the least direct gap of 2.24 eV.", "The polarisations' onsets lie close together: their spread, from where one reaches 1 per μm to where all do, is 0.07 eV.", "Up to 9 eV, the mean ε₂, smoothed, has a peak of 9.1 at 5.8 eV.", "The mean index rises by 0.2107 from 656 to 486 nm, for an Abbe number of 7.5, which doesn't count, since the crystal absorbs at or near those wavelengths.", "Sunlight (AM1.5G) offers 10.2 mA/cm² above the band gap of 2.23 eV, of which a film 500 nm thick on a mirror, with no reflection at its front, absorbs 3.0. With only the radiative loss of a perfect absorber with that gap, a film's efficiency would be 5.1%.", "Spin–orbit coupling, which is left out, narrows the least direct gap by 0.28 eV, and may move the onsets by as much. The absorption at 589 nm could then be much stronger."]}, "run_times": {"this_property": ["HSE06 single point with band energies (8 atoms, 45 k-points, bands at 2 k-points): 28 s on 16 vCPUs (AMD EPYC).", "r²SCAN+rVV10 single point with independent-particle optics, 2 runs (8 atoms, 54 k-points): 34 s (1 k-point for the optics, 38 empty bands) and 11 min (73 empty bands) on 4 vCPUs (AMD EPYC).", "Together these used 54 vCPU-minutes."]}}